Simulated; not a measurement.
{"formula": "K(O2)F2", "space_group": "C2/m", "property": "Bader charges", "method": {"name": "r²SCAN+rVV10, with Bader's analysis of the density", "program": "our DFT code", "known_error": "In our tests on over 100 crystals, our DFT code's and VASP's mean charges of an element differed by 0.01 e in the median, and by about 0.3 e at most, in perchlorates, where our DFT code's match a calculation with all the electrons."}, "notes": ["A Bader charge is not an oxidation state: in a salt it's usually smaller, and in an alloy it also counts how the atoms share the space.", "Our own script averages the atoms' charges, and gives any maximum of the density on a bond between two like atoms of a non-metal or metalloid to those atoms.", "The remaining notes are on the crystal's structure and ground state.", "Where the moments lie on non-metals, the gap in r²SCAN+rVV10 can be far narrower than a hybrid functional's.", "r²SCAN+rVV10 can choose the wrong magnetic order, or give one to a crystal that really has none."], "values": {"mean_charges_e": {"K": 0.89, "O": 0.2, "F": -0.64}, "mean_basin_volumes_Å3": {"K": 19.4, "O": 12.3, "F": 17.2}}, "structure": {"cell": {"a": 6.445, "b": 4.005, "c": 6.297, "beta": 79.12}, "sites": [["K", "2a", 0, 0, 0], ["O", "4i", 0.409, 0, 0.507], ["F", "4i", 0.302, 0, 0.2189]], "relaxed_in": "r²SCAN+rVV10", "starting_structure": "a calculated one from the Alexandria database"}, "ground_state": {"method": "r²SCAN+rVV10", "program": "our DFT code", "energy_above_hull_meV_per_atom": 54, "magnetic_order": "antiferromagnetic"}, "run_times": {"this_property": ["Our DFT code, r²SCAN+rVV10 single point with Bader charges (10 atoms, 240 k-points, spin-polarised): 9 s on 16 vCPUs (AMD EPYC)."]}}